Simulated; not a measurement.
{"series": "on bare anatase TiO₂(101): ZrL₄ dissociates at its bond to L", "what_changes": "the ligand L", "about": "These values are gathered from the members' own records, and the series may have further members that aren't given here. A pair of members is compared in the methods that have both. The methods disagree on it if two put it in opposite orders, each by more than any stated margin, and it's otherwise too close to tell if one is within that margin. Signs are counted likewise. A percentage is null where the mean size is within the margin. Agreement between methods doesn't show that they're right.", "quantities": [{"quantity": "the adsorption energy, in eV", "methods_and_checks": ["Plane-wave PAW DFT on slabs in VASP 6.6.1, with no zero-point terms. A learned potential proposed the structures, r²SCAN+rVV10 converged them, and any other method is a single point on those. This sort of step missed our check against measurements. Against 2 measured activation energies of water's and methanol's sticking on Si(001), with zero-point terms added, r²SCAN+rVV10 was off by 0.45 eV on average (123% of their mean size), and too low in each. On the same structures the error was 0.27 eV (74%) in HSE06-D3(BJ), 0.33 eV (92%) in rev-vdW-DF2, 0.15 eV (40%) in RPBE. An apparent activation energy of sticking is only a rough measure of the saddle's energy from the gas. No precursor was checked. These checks, and any counts of repeated searches, are from calculations in our DFT code, another code. On our DFT code's structures for 81 cases, VASP's barriers and energies differed from that code's by a mean 0.016 eV in r²SCAN+rVV10 (1.4% of their mean size), by 0.009 eV or less in HSE06-D3(BJ) and RPBE (under 1%), and by 0.031 eV in rev-vdW-DF2 (3%). In the 38 quickest of 64 cases that were repeated whole, r²SCAN+rVV10's values differed by a median 0.013 eV (1%). But three of those searches ended with another path or site, and had values up to fourfold, or 1.5 eV, apart. RPBE has no dispersion term, so can put a state that dispersion binds, as it does a large adsorbed molecule, far too high. The methods' agreement is therefore also counted without it."], "members": [{"member": "Cl", "note": "Its own record lists a doubt.", "r²SCAN+rVV10": -2.67, "HSE06-D3(BJ)": -2.93, "rev-vdW-DF2": -2.22, "RPBE": -0.22}, {"member": "NMe₂", "note": "Its own record lists a doubt. Its path starts with one bond already parted, for which no saddle was located.", "r²SCAN+rVV10": -3.8, "HSE06-D3(BJ)": -3.95, "rev-vdW-DF2": -3.18, "RPBE": 0.4}], "agreement": {"margin": 0.03, "all methods but RPBE": {"on_each_member's_sign": {"agree": 2, "disagree": 0}, "on_each_pair's_order": {"agree": 1, "disagree": 0}}, "all methods": {"on_each_member's_sign": {"agree": 1, "disagree": 1}, "on_each_pair's_order": {"agree": 0, "disagree": 1}}, "HSE06-D3(BJ) against r²SCAN+rVV10": {"on_each_member's_sign": {"agree": 2, "disagree": 0}, "on_each_pair's_order": {"agree": 1, "disagree": 0}, "mean_difference": -0.205, "mean_absolute_difference_as_percent_of_the_mean_size": 6.3, "mean_absolute_difference_in_changes_between_members_as_percent_of_their_mean_size": 9.7}, "rev-vdW-DF2 against r²SCAN+rVV10": {"on_each_member's_sign": {"agree": 2, "disagree": 0}, "on_each_pair's_order": {"agree": 1, "disagree": 0}, "mean_difference": 0.535, "mean_absolute_difference_as_percent_of_the_mean_size": 16.5, "mean_absolute_difference_in_changes_between_members_as_percent_of_their_mean_size": 15.0}, "RPBE against r²SCAN+rVV10": {"on_each_member's_sign": {"agree": 1, "disagree": 1}, "on_each_pair's_order": {"agree": 0, "disagree": 1}, "mean_difference": 3.33, "mean_absolute_difference_as_percent_of_the_mean_size": 102.8, "mean_absolute_difference_in_changes_between_members_as_percent_of_their_mean_size": 154.9}}}, {"quantity": "the reaction energy, in eV", "methods_and_checks": ["Plane-wave PAW DFT on slabs in VASP 6.6.1, with no zero-point terms. A learned potential proposed the structures, r²SCAN+rVV10 converged them, and any other method is a single point on those. This sort of step missed our check against measurements. Against 2 measured activation energies of water's and methanol's sticking on Si(001), with zero-point terms added, r²SCAN+rVV10 was off by 0.45 eV on average (123% of their mean size), and too low in each. On the same structures the error was 0.27 eV (74%) in HSE06-D3(BJ), 0.33 eV (92%) in rev-vdW-DF2, 0.15 eV (40%) in RPBE. An apparent activation energy of sticking is only a rough measure of the saddle's energy from the gas. No precursor was checked. These checks, and any counts of repeated searches, are from calculations in our DFT code, another code. On our DFT code's structures for 81 cases, VASP's barriers and energies differed from that code's by a mean 0.016 eV in r²SCAN+rVV10 (1.4% of their mean size), by 0.009 eV or less in HSE06-D3(BJ) and RPBE (under 1%), and by 0.031 eV in rev-vdW-DF2 (3%). In the 38 quickest of 64 cases that were repeated whole, r²SCAN+rVV10's values differed by a median 0.013 eV (1%). But three of those searches ended with another path or site, and had values up to fourfold, or 1.5 eV, apart. RPBE has no dispersion term, so can put a state that dispersion binds, as it does a large adsorbed molecule, far too high. The methods' agreement is therefore also counted without it."], "members": [{"member": "Cl", "note": "Its own record lists a doubt. In RPBE another of its products lies lower.", "r²SCAN+rVV10": -2.15, "HSE06-D3(BJ)": -2.39, "rev-vdW-DF2": -1.75, "RPBE": 0.09}, {"member": "NMe₂", "note": "Its own record lists a doubt.", "r²SCAN+rVV10": -3.73, "HSE06-D3(BJ)": -4.04, "rev-vdW-DF2": -3.2, "RPBE": -0.05}], "agreement": {"margin": 0.03, "all methods but RPBE": {"on_each_member's_sign": {"agree": 2, "disagree": 0}, "on_each_pair's_order": {"agree": 1, "disagree": 0}}, "all methods": {"on_each_member's_sign": {"agree": 1, "disagree": 1}, "on_each_pair's_order": {"agree": 1, "disagree": 0}}, "HSE06-D3(BJ) against r²SCAN+rVV10": {"on_each_member's_sign": {"agree": 2, "disagree": 0}, "on_each_pair's_order": {"agree": 1, "disagree": 0}, "mean_difference": -0.275, "mean_absolute_difference_as_percent_of_the_mean_size": 9.4, "mean_absolute_difference_in_changes_between_members_as_percent_of_their_mean_size": 4.4}, "rev-vdW-DF2 against r²SCAN+rVV10": {"on_each_member's_sign": {"agree": 2, "disagree": 0}, "on_each_pair's_order": {"agree": 1, "disagree": 0}, "mean_difference": 0.465, "mean_absolute_difference_as_percent_of_the_mean_size": 15.8, "mean_absolute_difference_in_changes_between_members_as_percent_of_their_mean_size": 8.2}, "RPBE against r²SCAN+rVV10": {"on_each_member's_sign": {"agree": 1, "disagree": 1}, "on_each_pair's_order": {"agree": 1, "disagree": 0}, "mean_difference": 2.96, "mean_absolute_difference_as_percent_of_the_mean_size": 100.7, "mean_absolute_difference_in_changes_between_members_as_percent_of_their_mean_size": 91.1}}}]}